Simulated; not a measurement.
{"formula": "V2CrB2", "space_group": "P4/mbm", "property": "Bader charges", "method": {"name": "r²SCAN, with Bader's analysis of the density", "program": "our DFT code", "known_error": "In our tests on over 100 crystals, our DFT code's and VASP's mean charges of an element differed by 0.01 e in the median, and by about 0.3 e at most, in perchlorates, where our DFT code's match a calculation with all the electrons."}, "notes": ["A Bader charge is not an oxidation state: in a salt it's usually smaller, and in an alloy it also counts how the atoms share the space.", "Our own script averages the atoms' charges, and gives any maximum of the density on a bond between two like atoms of a non-metal or metalloid to those atoms.", "Electrons between the atoms, as in an electride, count as an atom's unless the density has a maximum there.", "The remaining notes are on the crystal's structure and ground state.", "r²SCAN puts the magnetic metals Cr, Fe and Co too low in energy beside many of their compounds, so one that has been made can seem unstable, most of all where that element is among its competing phases."], "caution": "The crystal's structure or ground state is in some doubt; see the notes after the results.", "values": {"mean_charges_e": {"V": 1.11, "Cr": 0.28, "B": -1.25}, "mean_basin_volumes_Å3": {"V": 8.7, "Cr": 10.7, "B": 9.6}}, "structure": {"cell": {"a": 5.618, "c": 2.991}, "sites": [["V", "4g", 0.1786, 0.6786, 0], ["Cr", "2b", 0, 0, 0.5], ["B", "4h", 0.3872, 0.8872, 0.5]], "relaxed_in": "r²SCAN", "starting_structure": "a calculated one from the Alexandria database"}, "ground_state": {"method": "r²SCAN", "program": "our DFT code", "energy_above_hull_meV_per_atom": 20, "magnetic_order": "ferrimagnetic"}, "notes_on_the_results": {"notes": ["The remaining notes are on the crystal's structure and ground state.", "DFT often gives a metal weak moments that the real one lacks, so this one's may not be real."]}, "run_times": {"this_property": ["Our DFT code, r²SCAN single point with Bader charges (10 atoms, 980 k-points, spin-polarised): 97 s on 4 vCPUs (AMD EPYC)."]}}